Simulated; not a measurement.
{"formula": "AgGeIrO6", "space_group": "C2/c", "property": "relaxed structure and formation energy", "method": {"name": "r²SCAN", "program": "our DFT code", "known_error": "On oxides and halides in our tests, it missed measured formation enthalpies by 0.07 eV per atom and volumes by 1% on average. Its competing phases and elements may have used any of our builds. Put on one zero, their energies agreed within 0.13 meV per atom in nine of ten, but about one magnetic run in fifty ended in another state."}, "notes": ["A learned potential took the relaxation's first steps, and DFT finished it. No distortion of lower symmetry was looked for, except any that an order of spins or orbitals brings, so the crystal may be unstable against one.", "The values with spin–orbit coupling rest on a further run, with no atom moved and the spins started along c. All the others leave it out. In our tests on six compounds, our DFT code and VASP differed by 0.01 eV per atom on average in the coupling's effect on the formation energy.", "The hull is built from a list of measured and predicted phases of these elements, in the same method. Most of those were relaxed by a learned potential and then loosely by DFT, which in a few left the potential's cell as it was.", "In our tests the cohesive energies of 22 transition metals missed by 0.4 eV per atom on average, and a compound carries its elements' errors in proportion.", "A label such as O1 counts that element's sites, in the structure's order.", "Our list of phases has no other structure of this formula, so none was compared.", "Without a U, r²SCAN can turn an insulating oxide or halide with moments into a metal.", "The magnetic orders were compared without spin–orbit coupling, which is strong on Ir, and can change which is lowest.", "r²SCAN can give a metal moments that are too large, or that the real one lacks, and can choose the wrong order."], "caution": "Some of these results are doubtful; see the notes after them.", "structure": {"cell": {"a": 5.021, "b": 8.823, "c": 9.35, "beta": 92.13}, "sites": [["Ag", "4a", 0, 0, 0], ["Ge", "4e", 0, 0.3173, 0.25], ["Ir", "4e", 0, 0.6509, 0.25], ["O", "8f", 0.1387, 0.4832, 0.3615], ["O", "8f", 0.1899, 0.1709, 0.3639], ["O", "8f", 0.1967, 0.2014, 0.8591]], "relaxed_in": "r²SCAN", "before_relaxation": {"source": "a calculated one from the Alexandria database", "space_group": "P-31c", "cell": {"a": 5.136, "c": 9.491}, "sites": [["Ag", "2b", 0, 0, 0], ["Ge", "2c", "1/3", "2/3", 0.25], ["Ir", "2d", "2/3", "1/3", 0.25], ["O", "12i", 0.0013, 0.3743, 0.1384]]}}, "values": {"formation_energy_eV_per_atom": -0.884, "energy_above_hull_meV_per_atom": 90, "cohesive_energy_eV_per_atom": 4.32, "band_gap_eV": 0.0, "states_at_fermi_level_per_eV_per_atom": 0.11, "unenhanced_sommerfeld_coefficient_mJ_per_K2_per_mol_of_atoms": 0.25, "density_g_per_cm3": 7.52, "volume_Å3_per_atom": 11.5, "magnetic_order": "antiferromagnetic", "kind_of_order_is_decided_in_this_method": true, "net_moment_μB_per_formula_unit": 0.0, "formation_energy_with_spin_orbit_eV_per_atom": -0.895, "band_gap_with_spin_orbit_eV": 0.0, "states_at_fermi_level_with_spin_orbit_per_eV_per_atom": 0.15, "dimensions_of_bonding": 3, "is_polar": false, "nearest_neighbours_Å": {"Ge–O": 1.87, "Ir–O": 1.91, "Ag–O": 2.19}, "neighbours": {"Ag": "6 O (2 at 2.19, 2 at 2.21 and 2 at 2.44 Å) [AgO₆ octahedron, uneven bonds, angles 86 to 94°]", "Ge": "6 O (2 at 1.87 and 4 at 1.91 Å) [GeO₆ octahedron, angles 80 to 95°]", "Ir": "6 O (2 at 1.91 and 4 at 1.93 Å) [IrO₆ octahedron, angles 80 to 95°]", "O1": "1 Ge at 1.91 Å, 1 Ir at 1.93 Å (Ge–O–Ir 100°) and 1 Ag at 2.19 Å", "O2": "1 Ge at 1.91 Å, 1 Ir at 1.93 Å (Ge–O–Ir 99°) and 1 Ag at 2.21 Å", "O3": "1 Ge at 1.87 Å, 1 Ir at 1.91 Å (Ge–O–Ir 101°) and 1 Ag at 2.44 Å"}, "shortest_distances_of_other_pairs_Å": {"Ge–Ir": 2.91, "Ag–Ir": 3.62, "Ag–Ge": 3.65}, "lowest_mixture_of_other_formulas": [{"formula": "Ag2Ir2O7", "space_group": "Fd-3m", "share_of_atoms": 0.611, "formation_energy_eV_per_atom": -0.6, "structure_is_from": "Alexandria"}, {"formula": "GeO2", "space_group": "P4_2/mnm", "share_of_atoms": 0.333, "formation_energy_eV_per_atom": -1.818, "structure_is_from": "the Materials Project"}, {"formula": "O2", "space_group": "C2/m", "share_of_atoms": 0.056, "formation_energy_eV_per_atom": -0.028, "structure_is_from": "the Materials Project"}], "energy_above_that_mixture_meV_per_atom": 90}, "notes_on_the_results": {"notes": ["The states at the Fermi level are averaged over about 0.1 eV. Its bands overlap so little that this average may be what gives it most of them, so they and the Sommerfeld coefficient are only rough.", "The crystal's relaxation began in space group P-31c with 18 atoms in the primitive cell, and didn't keep that symmetry.", "Through its 6 O, Ag shares corners with 6 Ge and 6 Ir. Through its 6 O, Ge shares edges with 3 Ir, and corners with 6 Ag. Through its 6 O, Ir shares edges with 3 Ge, and corners with 6 Ag.", "The formation energy is relative to fcc Ag, diamond Ge, fcc Ir and O₂ molecules.", "It has no gap, as the valence and conduction bands overlap, by at least 0.12 eV.", "With spin–orbit coupling it has no gap, as the valence and conduction bands overlap by at least 0.16 eV. Without it there is none, as they overlap by at least 0.12 eV. The two overlaps come from different k-points, so a change in them needn't all be the coupling's."]}, "run_times": {"relaxation_and_ground_state": ["The learned potential PET-MAD, first guess at the structure, which DFT may not use (18 atoms): 17 s on 4 vCPUs (AMD EPYC).", "Our DFT code, r²SCAN single point, 5 runs (18 atoms): from 12 s (144 k-points, light settings) to 21 s (144 k-points, spin-polarised, light settings) on 4 vCPUs (AMD EPYC), summing to 81 s.", "Our DFT code, r²SCAN single point, 14 runs (spin-polarised): from 7 s (18 atoms, 75 k-points, light settings) to 63 s (36 atoms, 300 k-points) on 16 vCPUs (AMD EPYC), summing to 4.4 min.", "Our DFT code, r²SCAN relaxation, 3 runs (spin-polarised): from 19 s (18 atoms, 256 k-points, 7 steps) to 63 s (36 atoms, 90 k-points, 10 steps) on 16 vCPUs (AMD EPYC), summing to 2.4 min.", "Our DFT code, r²SCAN single point with band energies, 2 runs (36 atoms, 300 k-points, spin-polarised): 57 s (bands at 15 k-points) and 2.4 min (bands at 189 k-points) on 16 vCPUs (AMD EPYC).", "Our DFT code, r²SCAN single point with density of states (36 atoms, 54 k-points, 432-point k-mesh for the density of states, spin-polarised): 55 s on 16 vCPUs (AMD EPYC).", "Our DFT code, r²SCAN+SOC single point with density of states (36 atoms, 54 k-points, 432-point k-mesh for the density of states): 3.1 min on 16 vCPUs (AMD EPYC).", "Our DFT code, r²SCAN+SOC single point with band energies (36 atoms, 54 k-points, bands at 12 k-points): 69 s on 16 vCPUs (AMD EPYC).", "Together these used 4.2 vCPU-hours."]}}